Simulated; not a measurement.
{"formula": "Nd3WO6(BO3)", "space_group": "P6_3", "property": "Bader charges", "method": {"name": "r²SCAN, with Bader's analysis of the density", "program": "our DFT code", "known_error": "In our tests on ten compounds of lanthanides with 4f in the core, our DFT code's charge on the lanthanide was 0.03 to 0.08 e higher than VASP's, and no other element's differed by more."}, "notes": ["Sites are numbered by element in the order of the structure's list, and are given only where an element's atoms differ by 0.05 e or more.", "A Bader charge is not an oxidation state: in a salt it's usually smaller, and in an alloy it also counts how the atoms share the space.", "Our own script averages the atoms' charges, and gives any maximum of the density on a bond between two like atoms of a non-metal or metalloid to those atoms.", "The values leave out spin–orbit coupling.", "The remaining notes are on the crystal's structure and ground state.", "Nd is calculated as trivalent, with its 4f electrons held in the core, so their moment and levels are left out. Its PAW file is pslibrary's, regenerated with an added f projector that was set by agreement with VASP.", "The gap in r²SCAN is usually too narrow, but the 4f levels that are left out, above all Pr's and Tb's, can really lie inside a wide gap, and make the real one narrower still.", "The ground state's values with spin–orbit coupling are our DFT code's without it, plus the changes that VASP finds in r²SCAN, since our DFT code can't add it with our PAW files that hold 4f electrons in the core."], "values": {"mean_charges_e": {"Nd": 2.29, "W": 3.1, "B": 2.39, "O": -1.37}, "charges_of_unlike_sites_e": {"O1": -1.57, "O2": -1.31, "O3": -1.24}, "mean_basin_volumes_Å3": {"Nd": 16.1, "W": 9.0, "B": 1.4, "O": 13.7}}, "structure": {"cell": {"a": 8.709, "c": 5.532}, "sites": [["Nd", "6c", 0.0841, 0.3589, 0], ["W", "2b", "1/3", "2/3", 0.4588], ["B", "2a", 0, 0, 0.3425], ["O", "6c", 0.046, 0.1755, 0.3505], ["O", "6c", 0.1389, 0.621, 0.2329], ["O", "6c", 0.2003, 0.7288, 0.6615]], "relaxed_in": "r²SCAN", "starting_structure": "a calculated one from the Materials Project"}, "ground_state": {"method": "r²SCAN", "program": "our DFT code", "energy_above_hull_meV_per_atom": 0, "magnetic_order_without_4f_moments": "none"}, "run_times": {"this_property": ["Our DFT code, r²SCAN single point with Bader charges (28 atoms, 175 k-points): 23 s on 16 vCPUs (AMD EPYC)."]}}